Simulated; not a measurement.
{"formula": "Sn2SbSe4", "space_group": "Fdd2", "property": "band gap", "method": {"name": "HSE06, without phonons or spin–orbit coupling, but for the values that name the coupling", "program": "dft", "known_error": "In our tests HSE06 closed several narrow gaps, of up to 0.3 eV, and an optical one of 0.75 eV. A zero can also be false where the real crystal has a lower symmetry."}, "notes": ["The calculation keeps the crystal's symmetry, so it could miss a gap that needs orbitals or charges to order, or atoms to pair."], "structure": {"cell": {"a": 13.925, "b": 13.862, "c": 8.156}, "sites": [["Sn", "16b", 0.018, 0.25, 0], ["Sb", "8a", 0, 0, 0.2292], ["Se", "16b", 0.1235, 0.3317, 0.2659], ["Se", "16b", 0.125, 0.3353, 0.7455]], "relaxed_in": "r²SCAN+rVV10", "starting_structure": "a calculated one from the Alexandria database"}, "values": {"band_gap_eV": 0.0, "band_gap_with_spin_orbit_eV": 0.0}, "ground_state": {"method": "r²SCAN+rVV10", "program": "dft", "energy_above_hull_meV_per_atom": 85, "band_gap_eV": 0.0, "band_gap_with_spin_orbit_eV": 0.0, "magnetic_order": "none"}, "notes_on_the_results": {"notes": ["When HSE06 is made self-consistent with spin–orbit coupling, there is still no gap."]}, "run_times": {"this_property": ["HSE06 single point with band energies (14 atoms, 45 k-points, bands at 10 k-points): 48 s on 16 vCPUs (AMD EPYC).", "r²SCAN+SOC single point with band energies (14 atoms, 4×4×4 k-mesh, with a search for the band edges over many further k-points): 2.4 min on 16 vCPUs (Intel Xeon).", "HSE06+SOC single point with band energies (14 atoms, 45 k-points, bands at 3 k-points): 15 min on 16 vCPUs (Intel Xeon).", "r²SCAN single point (14 atoms, 3×3×3 k-mesh): 12 s on 4 vCPUs (Intel Xeon).", "r²SCAN single point (14 atoms, 6×6×6 k-mesh): 25 s on 16 vCPUs (Intel Xeon).", "r²SCAN single point with band energies (14 atoms, 5×5×5 k-mesh, bands at 95 k-points): 25 s on 16 vCPUs (AMD EPYC).", "Together these used 5.1 vCPU-hours."]}}